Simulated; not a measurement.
{"formula": "La2Zn2InGa", "space_group": "P3m1", "property": "orbital make-up of the electronic states", "method": {"name": "r²SCAN, with Löwdin's projections of the states", "program": "our DFT code", "known_error": "In our tests on 61 crystals, our DFT code and VASP agreed within 0.05 eV on a centre and 1 point on a share nine times in ten, but another choice of orbitals often changes a share by 10 to 60% of itself, and typically moves a centre by 0.1 eV, or by 0.3 for an early metal's d and 0.7 for a metal's p."}, "notes": ["Our DFT code projects the states on free atoms' orbitals, made orthogonal by Löwdin's method, and our own script averages over energy, so counts and shares are approximate.", "A shell's centre is the mean energy of the middle 80% of its filled states, over all its element's atoms, and its marks are the means around their 10% and 90% points. Its count includes its share of the bonds, so a formally empty shell has one too.", "In our tests against measurement (in arXiv:1505.05245 and arXiv:2007.11150), r²SCAN put the d states of Zn and Cd 1.6 to 3.2 eV too high.", "Energies are from the Fermi level, and states are counted down to −12 eV, or −17 for La 5d, Zn 3d, In 5s, In 5p, Ga 4s and Ga 4p. A shell may have gaps between its marks, so its centre is a mean and needn't be a level. Weight in a distant band can pull a mark far out, and the centre too.", "Densities of states are of both spins, and are converged to about 5%, except beside narrow peaks and in dips. Those at the Fermi level are averaged over about 0.1 eV, so beside a steep edge they take in its tail.", "The rest of the states lies in shells that aren't named, such as most elements' outer s, or in no orbital, as between the atoms. Most metals' empty p shells aren't projected on, so their neighbours' counts and shares take in part of that weight.", "The d shell of La is wide enough to take in part of the neighbours' states, so its weight in the filled states and at the Fermi level can be too high.", "The f shell of La is empty in the free atom, so its count is mixed in from other states, and its weight in the filled states and at the Fermi level depends much on the projection.", "These states are calculated without spin–orbit coupling, which would split In 5p."], "structure": {"cell": {"a": 4.666, "c": 7.791}, "sites": [["La", "1a", 0, 0, 0], ["La", "1a", 0, 0, 0.4853], ["Zn", "1b", "1/3", "2/3", 0.2082], ["Zn", "1c", "2/3", "1/3", 0.6947], ["In", "1b", "1/3", "2/3", 0.7682], ["Ga", "1c", "2/3", "1/3", 0.2764]], "relaxed_in": "r²SCAN", "starting_structure": "a calculated one from the Open Quantum Materials Database"}, "values": {"filled_shells": {"La 5d": {"electrons_per_atom": 2.3, "centre_eV": -2.17, "lower_mark_eV": -6.0, "upper_mark_eV": -0.6}, "La 4f": {"electrons_per_atom": 0.2, "centre_eV": -1.42, "lower_mark_eV": -4.5, "upper_mark_eV": -0.6}, "Zn 3d": {"electrons_per_atom": 9.9, "centre_eV": -7.4, "lower_mark_eV": -7.6, "upper_mark_eV": -7.3}, "In 5s": {"electrons_per_atom": 1.3, "centre_eV": -5.7, "lower_mark_eV": -7.6, "upper_mark_eV": -3.0}, "In 5p": {"electrons_per_atom": 2.7, "centre_eV": -1.73, "lower_mark_eV": -4.8, "upper_mark_eV": -0.7}, "Ga 4s": {"electrons_per_atom": 1.3, "centre_eV": -6.21, "lower_mark_eV": -7.7, "upper_mark_eV": -3.3}, "Ga 4p": {"electrons_per_atom": 2.6, "centre_eV": -1.78, "lower_mark_eV": -4.7, "upper_mark_eV": -0.7}}, "states_at_the_fermi_level_per_eV_per_atom": 0.095, "mean_states_per_eV_per_atom_in_ranges_from_the_fermi_level": {"−1.5 to 0 eV": 0.65, "−0.3 to 0 eV": 0.048, "0 to 0.3 eV": 0.28, "0 to 1.5 eV": 0.61}, "shares_at_the_fermi_level_percent": {"La 5d": 58, "In 5p": 14, "Ga 4p": 12, "La 4f": 5, "Zn 3d": 1, "the rest": 10}, "states_at_the_fermi_level_per_eV_per_atom_of_its_element": {"La 5d": 0.16, "La 4f": 0.013, "Zn 3d": 0.003, "In 5s": 0.001, "In 5p": 0.078, "Ga 4s": 0.001, "Ga 4p": 0.069}}, "ground_state": {"method": "r²SCAN", "program": "our DFT code", "energy_above_hull_meV_per_atom": 13, "magnetic_order": "none"}, "notes_on_the_results": {"notes": ["Within 1.5 eV of the Fermi level the density of states, per eV and atom and averaged over about 0.1 eV, is highest (1.41) at −0.75 eV. It stays above half of that from −1.23 to −0.58 eV. Within 1.5 eV of the Fermi level it is lowest (0.043) at −0.15 eV."]}, "run_times": {"this_property": ["Our DFT code, r²SCAN single point with density of states (6 atoms, 405 k-points, 2,304-point k-mesh for the density of states): 20 s on 16 vCPUs (AMD EPYC)."]}}